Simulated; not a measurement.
{"formula": "YPt3", "space_group": "Pm-3m", "property": "relaxed structure and ground state", "method": {"name": "r²SCAN", "program": "dft", "spin_orbit_shift_from": {"band gap": "r²SCAN+SOC", "formation energy": "r²SCAN+SOC"}, "in_general": "The crystal is relaxed with density functional theory in a plane-wave PAW code, using r²SCAN, a meta-GGA functional, with spin. DFT starts from a learned potential's guess (PET-MAD or PET-OMat) where that lies near the starting structure, and from the starting structure too where the guess goes far. A few collinear magnetic orders are tried wherever a moment survives, and the relaxation keeps the starting symmetry unless such an order lowers it. All this is at 0 K, for perfectly ordered crystals, without zero-point energy, spin–orbit coupling, a Hubbard U or long-range dispersion forces."}, "values": {"volume_Å3_per_atom": 17.19, "density_g_per_cm3": 16.28, "formation_energy_eV_per_atom": -1.057, "cohesive_energy_eV_per_atom": 6.35, "band_gap_eV": 0.0, "formation_energy_with_spin_orbit_eV_per_atom": -1.01, "band_gap_with_spin_orbit_eV": 0.0, "magnetic_order": "none"}, "structure": {"cell": {"a": 4.096}, "sites": [["Y", "1a", 0, 0, 0], ["Pt", "3c", 0, 0.5, 0.5]], "relaxed_in": "r²SCAN", "starting_structure": "a measured one from the Crystallography Open Database", "before_relaxation": {"space_group": "Pm-3m", "cell": {"a": 4.069}, "sites": [["Y", "1a", 0, 0, 0], ["Pt", "3c", 0, 0.5, 0.5]]}}, "measured": ["Measured at an unlisted temperature: a = 4.069 Å (Erdmann and Keller, Journal of Solid State Chemistry 7, 40, 1973; COD 1537937). The relaxed volume is 2.0% larger."], "notes_on_the_results": {"notes": ["Relaxed YPt₃: space group Pm-3m, 4 atoms in the primitive cell, 17.19 Å³ per atom, 16.28 g/cm³", "Neighbours: Y has 12 Pt at 2.90 Å [cuboctahedron]. Pt has 4 Y at 2.90 Å and 8 Pt at 2.90 Å [cuboctahedron].", "Formation energy: −1.057 eV per atom, from hcp Y (space group P6_3/mmc, ferromagnetic in r²SCAN, unlike the real metal; the moments lower it by about 40 meV per atom) and fcc Pt (space group Fm-3m).", "Cohesive energy: 6.35 eV per atom, from free atoms. The elements' own are Y 4.12, Pt 5.68. The calculated values leave out spin–orbit coupling.", "Magnetism: no moments. No lower state came from starting with parallel spins.", "Band gap (r²SCAN): none, so it is a metal. The density of states at the Fermi level, averaged over about 0.1 eV, is 0.72 per eV per atom.", "In r²SCAN it is a metal with spin–orbit coupling and without it. The coupling raises the density of states at the Fermi level by 0.04 per eV per atom, to 0.76.", "In r²SCAN the coupling raises the formation energy by 0.047 eV per atom, to −1.010."]}, "run_times": {"this_calculation": ["r²SCAN single point, 4 runs (4 atoms): from 3 s (500 k-points, light settings) to 6 s (500 k-points, spin-polarised, light settings) on 4 vCPUs (Intel Xeon), summing to 19 s.", "r²SCAN relaxation, 2 runs (4 atoms): 7 s (9×9×9 k-mesh, 5 steps) and 10 s (3,456 k-points, 4 steps) on 4 vCPUs (Intel Xeon 6975P-C).", "r²SCAN single point with band energies (4 atoms, 686 k-points, bands at 140 k-points): 10 s on 4 vCPUs (Intel Xeon Platinum 8259CL).", "r²SCAN single point with density of states (4 atoms, 2,048 k-points): 6 s on 4 vCPUs (Intel Xeon 6975P-C).", "r²SCAN+SOC single point with density of states (4 atoms, 2,048 k-points): 24 s on 4 vCPUs (Intel Xeon Platinum 8488C).", "Together these used 5.1 vCPU-minutes."]}}